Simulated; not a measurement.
{"formula": "Zr2Te", "space_group": "C2/m", "property": "Bader charges", "method": {"name": "r²SCAN+rVV10, with Bader's analysis of the density", "program": "our DFT code", "known_error": "In our tests on over 100 crystals, our DFT code's and VASP's mean charges of an element differed by 0.01 e in the median, and by about 0.3 e at most, in perchlorates, where our DFT code's match a calculation with all the electrons."}, "notes": ["Sites are numbered by element in the order of the structure's list, and are given only where an element's atoms differ by 0.05 e or more.", "A Bader charge is not an oxidation state: in a salt it's usually smaller, and in an alloy it also counts how the atoms share the space.", "Our own script averages the atoms' charges, and gives any maximum of the density on a bond between two like atoms of a non-metal or metalloid to those atoms.", "Electrons between the atoms, as in an electride, count as an atom's unless the density has a maximum there.", "The values leave out spin–orbit coupling."], "caution": "The crystal's structure or ground state is in some doubt; see the notes after the results.", "values": {"mean_charges_e": {"Zr": 0.61, "Te": -1.22}, "charges_of_unlike_sites_e": {"Zr1": 0.24, "Zr2": 1.09, "Zr3": 0.46, "Zr4": 0.66, "Te1": -1.27, "Te2": -1.17}, "mean_basin_volumes_Å3": {"Zr": 20.1, "Te": 34.3}}, "structure": {"cell": {"a": 15.36, "b": 3.83, "c": 10.133, "beta": 90.16}, "sites": [["Zr", "4i", 0.0798, 0, 0.4092], ["Zr", "4i", 0.2122, 0, 0.1245], ["Zr", "4i", 0.2652, 0, 0.6146], ["Zr", "4i", 0.4021, 0, 0.3555], ["Te", "4i", 0.1444, 0, 0.8564], ["Te", "4i", 0.4268, 0, 0.8114]], "relaxed_in": "r²SCAN+rVV10", "starting_structure": "a calculated one from the Alexandria database"}, "ground_state": {"method": "r²SCAN+rVV10", "program": "our DFT code", "energy_above_hull_meV_per_atom": 48, "magnetic_order": "none"}, "notes_on_the_results": {"notes": ["The remaining notes are on the crystal's structure and ground state.", "The crystal lies 48 meV per atom above another structure of this formula, one built by analogy with a form of Zr₂Se, in space group Pnnm.", "Another structure of this formula, one from the Materials Project in space group Pnma, lies 46 meV per atom below the crystal."]}, "run_times": {"this_property": ["Our DFT code, r²SCAN+rVV10 single point with Bader charges (12 atoms, 320 k-points): 20 s on 16 vCPUs (AMD EPYC)."]}}